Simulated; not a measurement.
{"material": "amorphous Sb₄₃Ge₂₄Se₂₆Te₇", "nominal_atomic_percent": {"Ge": 24.0, "Sb": 43.0, "Se": 26.0, "Te": 7.0}, "how_its_cells_were_made": "A learned potential (a NEP) cooled 6 melts of about 100 atoms (starting temperature 1200 K) at 0.7 K/ps, under 0.3 GPa, and another, PET-MAD, annealed them. VASP, in r²SCAN+rVV10 without spin, then relaxed each glass's atoms and volume at 0 K. The melts were cooled under a load, which was chosen to bring six trial glasses near their measured densities. So fast a quench leaves more disorder than a real glass has, and the composition may really crystallise or unmix.", "cell": "Number 5 of 6. One cell's values scatter about the glass's.", "atoms_in_the_cell": {"Ge": 24, "Sb": 42, "Se": 26, "Te": 7}, "structure": {"method": "A learned potential's quench, last relaxed in r²SCAN+rVV10 by our DFT code.", "cubic_cell_side_angstrom": 14.189, "positions_angstrom": {"Ge": [[2.49, 6.0, 11.33], [11.86, 3.83, 6.52], [14.11, 4.32, 5.44], [1.76, 8.92, 7.47], [2.72, 13.29, 6.69], [10.82, 9.24, 11.1], [6.44, 2.51, 10.47], [8.31, 2.77, 8.88], [3.09, 7.58, 5.19], [14.02, 7.08, 13.11], [13.95, 11.42, 5.64], [11.21, 8.79, 4.53], [6.99, 1.91, 14.04], [0.13, 8.74, 9.41], [8.91, 0.21, 0.42], [7.8, 7.53, 3.94], [6.64, 4.61, 11.77], [6.27, 4.73, 4.72], [3.32, 0.5, 0.43], [6.29, 10.51, 10.02], [3.79, 8.09, 11.46], [2.62, 9.95, 12.49], [2.99, 4.03, 5.85], [11.62, 14.02, 4.3]], "Sb": [[8.33, 5.32, 8.01], [3.71, 10.96, 1.9], [0.45, 10.75, 11.15], [11.75, 8.95, 8.56], [0.92, 7.94, 3.42], [3.91, 2.58, 9.43], [10.15, 2.58, 2.59], [4.98, 4.15, 13.82], [6.13, 13.04, 8.89], [2.75, 1.76, 12.32], [0.35, 0.21, 11.9], [5.47, 6.52, 1.17], [8.8, 12.22, 8.06], [9.54, 13.45, 10.59], [0.52, 0.03, 9.07], [11.84, 1.47, 7.78], [5.19, 7.24, 7.18], [7.5, 6.81, 10.39], [11.2, 5.46, 8.6], [9.06, 1.18, 6.84], [12.8, 9.53, 12.98], [11.96, 8.46, 2.0], [6.04, 8.09, 12.97], [4.11, 9.12, 8.99], [11.84, 5.62, 2.38], [2.37, 5.59, 13.99], [12.27, 12.75, 13.5], [0.42, 5.17, 2.94], [9.34, 8.27, 0.7], [5.08, 11.88, 6.52], [6.51, 9.26, 5.66], [0.79, 13.52, 3.01], [11.73, 11.58, 7.33], [13.63, 3.01, 11.34], [5.93, 10.76, 14.1], [10.87, 2.97, 10.08], [0.97, 3.11, 0.04], [4.97, 0.81, 3.79], [14.14, 6.28, 10.51], [8.19, 5.79, 1.77], [8.71, 10.94, 11.7], [9.48, 3.58, 5.23]], "Se": [[8.24, 9.62, 2.64], [1.81, 11.32, 4.08], [2.66, 2.22, 1.93], [9.88, 7.0, 11.52], [13.86, 13.89, 5.59], [1.39, 2.35, 5.45], [4.13, 5.21, 9.76], [3.15, 13.77, 9.16], [3.82, 5.27, 3.96], [0.51, 2.72, 8.99], [1.28, 11.37, 7.59], [2.21, 9.26, 0.58], [11.97, 12.58, 10.67], [4.68, 8.93, 3.7], [6.55, 13.14, 4.75], [12.57, 1.91, 3.22], [1.5, 5.58, 6.93], [9.15, 0.15, 2.84], [9.84, 7.01, 5.28], [6.54, 0.64, 11.92], [5.36, 13.87, 1.41], [6.63, 2.76, 3.23], [1.86, 12.78, 0.54], [10.27, 10.87, 5.25], [8.14, 9.67, 8.47], [4.27, 11.71, 12.33]], "Te": [[5.18, 2.93, 6.74], [13.46, 8.06, 5.75], [12.56, 12.16, 2.45], [8.77, 3.86, 13.17], [12.11, 5.36, 13.8], [9.6, 11.74, 0.09], [11.14, 1.19, 13.55]]}}, "density": {"method": "The volume that VASP's r²SCAN+rVV10 gave after the learned potential's quench.", "known_error": "It was about 4% under the measured density in 32 chalcogenide glasses and films.", "g_per_cm3": 5.7}, "thermal_conductivity": {"method": "Calculated by the harmonic theory of Allen and Feldman, in r²SCAN+rVV10 without spin, by our plane-wave PAW DFT code. That relaxed the cell's atoms again at its volume, to 0.003 eV/Å, and found its force constants by perturbation theory, at 300 eV and Γ. They were interpolated to 4×4×4 wavevectors. The long-ranged forces of the Born charges are left out in this cell, where the filled and empty levels at that k-point, which may be a defect's, lie within 0.5 eV, and the levels there are smeared by 0.05 eV. A mode's diffusivity sums its couplings to the others by the heat flux, and we gave that sum's delta function a Gaussian's standard deviation of 0.36 meV, which is four spacings of the lower half of the modes. The modes have Bose–Einstein statistics, and the structure is frozen at every temperature. Anharmonicity, the long free paths of sound waves, any electrons' heat and a film's interfaces are left out.", "known_error": "It usually reads low, and it failed its check on changes. For about 35 chalcogenide glasses and films at room temperature, it gave a median of about 0.75 of the measured value, and 0.6 to 1.15 for eight in ten. Most bulk selenides read about 0.7, as did Ge₂Sb₂Te₅, the best-measured film, while one laboratory's films and two Te-rich glasses mostly read high. It followed the changes among bulk Ge–Ga–Se glasses, but among like tellurides it did worse than assuming none. Other temperatures are unchecked, and many such glasses soften or crystallise below 600 K.", "at_300_k_w_per_m_k": 0.187, "along_x_y_and_z_at_300_k_w_per_m_k": [0.203, 0.165, 0.193], "by_temperature_w_per_m_k": {"100 K": 0.173, "150 K": 0.181, "200 K": 0.185, "250 K": 0.186, "300 K": 0.187, "400 K": 0.188, "500 K": 0.188, "600 K": 0.189}}, "run_times": ["r²SCAN+rVV10 relaxation, perturbation theory and Allen–Feldman sums in our DFT code (99 atoms): 772 s on 16 vCPUs (AMD EPYC)."]}